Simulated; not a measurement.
{"property": "core-level binding energies and their shifts (XPS)", "surface": "bare Mo(110)", "species": "Hacac (acetylacetone (enol)), adsorbed whole. 2 of its O are each bonded to 1 Mo of the surface; 3 of its C are each bonded to 1 Mo of the surface; 1 of its C is bonded to 2 Mo of the surface; 2 of its H are each bonded to 1 Mo of the surface.", "structure_from": "r²SCAN+rVV10 in our DFT code relaxed it, after a search with a learned potential. It's the lowest structure found in which the adsorbate stays whole, and its reactions, which may lead lower, weren't searched for. In that functional it lies at -2.92 eV from the clean slab and the free adsorbate.", "series": ["Core levels after adsorption of the β-diketones on bare Mo(110), changing the end groups", "Core levels after adsorption of Hacac on the close-packed faces of bare metals, changing the metal", "Core levels after adsorption of Hacac on the metals, nitrides and oxides that meet in selective deposition, changing the surface"], "slab": "The slab was cut from the bulk crystal, with 4 atomic layers. The lowest 2 are held at the bulk's places. Here its cell has 64 Mo, 5 C, 2 O and 8 H in all, on 1.12 nm², which makes 0.89 of the added species per nm².", "definition": "A binding energy is the energy that takes one electron out of that atom's core shell, with the other electrons relaxed and the nuclei held, as in the main line of an X-ray photoelectron spectrum (XPS). It counts from the Fermi level. For a shift from a gas, the clean face's work function is added. A shift is this line less the other, so that a positive one is a higher binding energy. Its initial-state part is the change in the depth of the shell's Kohn–Sham level without a hole, and its final-state part is the rest, which is negative where the hole is better screened. Satellites, multiplets and vibrations are left out.", "method": "Plane-wave PAW DFT in VASP 6.6.1, in r²SCAN, RPBE and PBEsol, all on that one structure, with a cutoff of 450 eV, real-space projectors, Gaussian smearing of 0.15 eV, a Γ-centred 3×3 mesh, and the Coulomb kernel cut off across the vacuum. The PAW files are Mo_sv, C, O and H. Each energy is the difference of two self-consistent total energies, with and without the hole (ΔSCF). The hole is spherical and has no spin, and the rest of the core is frozen. The runs have no spin. The electron goes to the Fermi level. Our own classical correction, for a charge and its mirror image with the calculated dipole, takes out the repulsion of the hole's periodic images. Charges are Bader's, from critic2, and count the hole's own. They're only a rough guide to a shift, since a hole makes its atom's basin swell, and the border between two atoms of one element moves easily. So a species' gain of Bader electrons overstates what the hole draws from the slab, most of all where its atom is bonded to the surface. A bond here is a distance within about 0.4 Å of the sum of two covalent radii.", "scale": "The calculation gives only differences, so each functional is made to match one measured line of each element, which no shift depends on: O 1s at 539.9 eV in H2O gas (as given by Ozaki et al., 2016); C 1s at 290.84 eV in CH4 gas (as given by Wang and Chong, 2025); Mo 3d5/2 at 227.9 eV from the Fermi level in molybdenum (as given by the X-Ray Data Booklet).", "known_errors": "Our lab check was on faces of metals, clean and with atoms or small molecules. r²SCAN missed 19 measured shifts of the substrate's own top atoms by 0.07 eV on average, or 20% of their mean size (RPBE by 0.06 eV and PBEsol by 0.06 eV), and by 0.1 at most, and had the right sign in 15 of the 15 of 0.2 eV or more. It missed 34 binding energies by 0.20 eV on average, or 0.05% (RPBE by 0.26 eV and PBEsol by 0.27 eV), and by 0.7 at most. In a change of those from one species or surface to another it missed by 0.29 eV, or 23% of the changes' mean size. That met our own marks. It had no case like this one, with such a species on this sort of substrate, so these values' errors may be larger. On the molecules by which we chose the PAW files, r²SCAN's shifts differed on average from those of all-electron PySCF, whose whole core relaxes, by 0.03 eV for O (2%; 8 molecules; 0.05 eV in the final-state part alone), 0.05 eV for C (1%; 10 molecules; 0.03 eV in the final-state part alone) and 0.17 eV for Mo (3%; 4 molecules; 0.04 eV in the final-state part alone). In tests on Al, Cu or Ru, a line moved by 0.02 eV on average and 0.07 at most with the holes twice as far apart, at the same coverage (6 holes, in PBEsol); by 0.01 eV on average and 0.02 at most with a finer k-mesh (6 holes, in PBEsol); by 0.04 eV on average and 0.14 at most with a cutoff of 600 eV and exact projectors (6 holes, in r²SCAN). At the top of a tall species the holes' distance moved one by 0.11 eV. No thicker slab of a metal was tested. No shift of a surface species from a free molecule was checked against measurements, and such a one also has the error of the face's vacuum level. The lines are for this coverage, and include the field of the species in the other cells. In three PBEsol tests outside metals, a quarter of the coverage moved a line by 0.14 to 0.37 eV, or 14 to 27% of the species' change to the vacuum level. A line also depends on its structure: bonds 0.02 Å shorter moved one molecule's Hf 4f by 0.22 eV.", "substrate": {"about": "Its own lines are of a hole in a supercell of 64 atoms of the bulk crystal, at the slab's calculated lattice. The scales' crystals have lattices of their own, so even a pure metal's line can differ a little from the one that sets its scale.", "binding_energy_eV": {"Mo 3d5/2": {"r²SCAN": 227.9, "RPBE": 227.9, "PBEsol": 227.9}}, "clean_face's_work_function_eV": {"r²SCAN": 4.63, "RPBE": 4.45, "PBEsol": 4.74}, "work_function_with_the_species_in_r²SCAN_eV": 3.71}, "lines": [{"line": "O 1s", "atom": "O1", "which_is": "O in Hacac, bonded to C, and to Mo of the surface", "atoms_like_it_with_itself": 1, "bond_lengths_ang": {"C": [1.37], "surface Mo": [2.04]}, "hydrogen_bonds": ["accepted from O, 1.65 Å from the H"], "height_over_the_clean_face's_outermost_heavy_atom_ang": 2.1, "binding_energy_eV": {"r²SCAN": 531.17, "RPBE": 531.17, "PBEsol": 531.34}, "shifts": [{"from": "free Hacac's O bonded to C", "eV": {"RPBE": -1.51, "PBEsol": -1.25}, "initial-state_part_in_r²SCAN_eV": 1.56, "final-state_part_in_r²SCAN_eV": -2.97}], "in_r²SCAN": {"bader_charge_without_and_with_the_hole_e": [-1.16, -0.74], "species'_gain_of_bader_electrons_with_the_hole": 0.7, "correction_for_the_hole's_images_already_included_eV": 0.0}}, {"line": "C 1s", "atom": "C2", "which_is": "C in Hacac, bonded to O and 2 C, and to 2 Mo of the surface", "atoms_like_it_with_itself": 1, "bond_lengths_ang": {"O": [1.45], "C": [1.46, 1.5], "surface Mo": [2.4, 2.52]}, "height_over_the_clean_face's_outermost_heavy_atom_ang": 2.0, "binding_energy_eV": {"r²SCAN": 286.13, "RPBE": 286.11, "PBEsol": 286.28}, "shifts": [{"from": "free Hacac's C bonded to O and 2 C (the one at 292.87 eV in r²SCAN, 1.31, 1.38 and 1.49 Å from its heavy neighbours)", "eV": {"r²SCAN": -2.11, "RPBE": -2.08, "PBEsol": -1.85}, "initial-state_part_in_r²SCAN_eV": 1.0, "final-state_part_in_r²SCAN_eV": -3.11}], "in_r²SCAN": {"bader_charge_without_and_with_the_hole_e": [0.16, -0.69], "species'_gain_of_bader_electrons_with_the_hole": 0.78, "correction_for_the_hole's_images_already_included_eV": 0.0}}, {"line": "O 1s", "atom": "O3", "which_is": "O in Hacac, bonded to H and C, and to Mo of the surface", "atoms_like_it_with_itself": 1, "bond_lengths_ang": {"H": [1.0], "C": [1.45], "surface Mo": [2.22]}, "hydrogen_bonds": ["donated to O, 1.65 Å from the H"], "height_over_the_clean_face's_outermost_heavy_atom_ang": 2.2, "binding_energy_eV": {"r²SCAN": 532.76, "RPBE": 532.73, "PBEsol": 532.83}, "shifts": [{"from": "free Hacac's O bonded to H and C", "eV": {"r²SCAN": -1.3, "RPBE": -1.4, "PBEsol": -1.15}, "initial-state_part_in_r²SCAN_eV": 1.5, "final-state_part_in_r²SCAN_eV": -2.8}], "in_r²SCAN": {"bader_charge_without_and_with_the_hole_e": [-1.2, -0.79], "species'_gain_of_bader_electrons_with_the_hole": 0.66, "correction_for_the_hole's_images_already_included_eV": -0.01}}, {"line": "C 1s", "atom": "C4", "which_is": "C in Hacac, bonded to O and 2 C, and to Mo of the surface", "atoms_like_it_with_itself": 1, "bond_lengths_ang": {"O": [1.37], "C": [1.43, 1.5], "surface Mo": [2.47]}, "height_over_the_clean_face's_outermost_heavy_atom_ang": 2.1, "binding_energy_eV": {"r²SCAN": 285.94, "RPBE": 285.89, "PBEsol": 286.06}, "shifts": [{"from": "free Hacac's C bonded to O and 2 C (the one at 292.87 eV in r²SCAN, 1.25, 1.43 and 1.50 Å from its heavy neighbours)", "eV": {"r²SCAN": -2.3, "RPBE": -2.28, "PBEsol": -2.04}, "initial-state_part_in_r²SCAN_eV": 1.05, "final-state_part_in_r²SCAN_eV": -3.35}], "in_r²SCAN": {"bader_charge_without_and_with_the_hole_e": [0.38, -0.65], "species'_gain_of_bader_electrons_with_the_hole": 0.84, "correction_for_the_hole's_images_already_included_eV": 0.0}}, {"line": "C 1s", "atom": "C5", "which_is": "C in Hacac, bonded to H and 2 C, and to Mo of the surface", "atoms_like_it_with_itself": 1, "bond_lengths_ang": {"H": [1.08], "C": [1.43, 1.46], "surface Mo": [2.22]}, "height_over_the_clean_face's_outermost_heavy_atom_ang": 2.3, "binding_energy_eV": {"r²SCAN": 284.17, "RPBE": 284.17, "PBEsol": 284.28}, "shifts": [{"from": "free Hacac's C bonded to H and 2 C", "eV": {"r²SCAN": -1.34, "RPBE": -1.44, "PBEsol": -1.22}, "initial-state_part_in_r²SCAN_eV": 1.6, "final-state_part_in_r²SCAN_eV": -2.94}], "in_r²SCAN": {"bader_charge_without_and_with_the_hole_e": [-0.17, -1.27], "species'_gain_of_bader_electrons_with_the_hole": 0.84, "correction_for_the_hole's_images_already_included_eV": 0.0}}, {"line": "C 1s", "atom": "C6", "which_is": "C in Hacac, bonded to 3 H and C, and to Mo of the surface", "atoms_like_it_with_itself": 1, "bond_lengths_ang": {"H": [1.09, 1.09, 1.15], "C": [1.5], "surface Mo": [2.55]}, "height_over_the_clean_face's_outermost_heavy_atom_ang": 2.6, "binding_energy_eV": {"r²SCAN": 285.14, "RPBE": 285.12, "PBEsol": 285.11}, "shifts": [{"from": "free Hacac's C bonded to 3 H and C (the one at 291.21 eV in r²SCAN, 1.49 Å from its heavy neighbour)", "eV": {"r²SCAN": -1.44, "RPBE": -1.56, "PBEsol": -1.35}, "initial-state_part_in_r²SCAN_eV": 1.52, "final-state_part_in_r²SCAN_eV": -2.96}], "in_r²SCAN": {"bader_charge_without_and_with_the_hole_e": [-0.06, -1.14], "species'_gain_of_bader_electrons_with_the_hole": 0.64, "correction_for_the_hole's_images_already_included_eV": -0.01}}, {"line": "C 1s", "atom": "C7", "which_is": "C in Hacac, bonded to 3 H and C", "atoms_like_it_with_itself": 1, "bond_lengths_ang": {"H": [1.09, 1.09, 1.13], "C": [1.5]}, "height_over_the_clean_face's_outermost_heavy_atom_ang": 2.7, "binding_energy_eV": {"r²SCAN": 285.03, "RPBE": 285.0, "PBEsol": 284.99}, "shifts": [{"from": "free Hacac's C bonded to 3 H and C (the one at 290.88 eV in r²SCAN, 1.50 Å from its heavy neighbour)", "eV": {"r²SCAN": -1.22, "RPBE": -1.35, "PBEsol": -1.15}, "initial-state_part_in_r²SCAN_eV": 1.59, "final-state_part_in_r²SCAN_eV": -2.81}], "in_r²SCAN": {"bader_charge_without_and_with_the_hole_e": [-0.06, -1.14], "species'_gain_of_bader_electrons_with_the_hole": 0.63, "correction_for_the_hole's_images_already_included_eV": -0.02}}, {"line": "Mo 3d5/2", "atom": "Mo8", "which_is": "surface Mo bonded to 10 Mo, and to 3 C of the species", "atoms_like_it_with_itself": 1, "bond_lengths_ang": {"Mo": "2.71 to 3.22", "species C": [2.22, 2.47, 2.52]}, "height_over_the_clean_face's_outermost_heavy_atom_ang": 0.1, "binding_energy_eV": {"r²SCAN": 227.81, "RPBE": 227.79, "PBEsol": 227.79}, "shifts": [{"from": "the substrate's own line", "eV": {"r²SCAN": -0.09, "RPBE": -0.11, "PBEsol": -0.1}, "initial-state_part_in_r²SCAN_eV": -0.01, "final-state_part_in_r²SCAN_eV": -0.08}], "in_r²SCAN": {"bader_charge_without_and_with_the_hole_e": [0.29, -0.16], "correction_for_the_hole's_images_already_included_eV": 0.0}}, {"line": "Mo 3d5/2", "atom": "Mo9", "which_is": "surface Mo bonded to H and 10 Mo", "atoms_like_it_with_itself": 1, "bond_lengths_ang": {"H": [2.12], "Mo": "2.68 to 3.14"}, "height_over_the_clean_face's_outermost_heavy_atom_ang": 0.1, "binding_energy_eV": {"r²SCAN": 227.77, "RPBE": 227.76, "PBEsol": 227.77}, "shifts": [{"from": "the substrate's own line", "eV": {"r²SCAN": -0.12, "RPBE": -0.14, "PBEsol": -0.13}, "initial-state_part_in_r²SCAN_eV": 0.01, "final-state_part_in_r²SCAN_eV": -0.13}], "in_r²SCAN": {"bader_charge_without_and_with_the_hole_e": [0.08, -0.35], "correction_for_the_hole's_images_already_included_eV": 0.0}}, {"line": "Mo 3d5/2", "atom": "Mo10", "which_is": "surface Mo bonded to H and 10 Mo, and to 2 C of the species", "atoms_like_it_with_itself": 1, "bond_lengths_ang": {"H": [2.04], "Mo": "2.70 to 3.17", "species C": [2.4, 2.55]}, "height_over_the_clean_face's_outermost_heavy_atom_ang": 0.1, "binding_energy_eV": {"r²SCAN": 227.79, "RPBE": 227.78, "PBEsol": 227.79}, "shifts": [{"from": "the substrate's own line", "eV": {"r²SCAN": -0.1, "RPBE": -0.11, "PBEsol": -0.11}, "initial-state_part_in_r²SCAN_eV": -0.02, "final-state_part_in_r²SCAN_eV": -0.08}], "in_r²SCAN": {"bader_charge_without_and_with_the_hole_e": [0.17, -0.27], "correction_for_the_hole's_images_already_included_eV": 0.0}}, {"line": "Mo 3d5/2", "atom": "Mo11", "which_is": "surface Mo bonded to 10 Mo, and to O of the species", "atoms_like_it_with_itself": 2, "bond_lengths_ang": {"Mo": "2.69 to 3.22", "species O": [2.22]}, "height_over_the_clean_face's_outermost_heavy_atom_ang": 0.1, "binding_energy_eV": {"r²SCAN": 227.91, "RPBE": 227.88, "PBEsol": 227.89}, "shifts": [{"from": "the substrate's own line", "eV": {"r²SCAN": 0.01, "RPBE": -0.02, "PBEsol": -0.01}, "initial-state_part_in_r²SCAN_eV": 0.17, "final-state_part_in_r²SCAN_eV": -0.16}], "in_r²SCAN": {"bader_charge_without_and_with_the_hole_e": [0.25, -0.18], "range_of_the_like_atoms'_initial-state_shifts_from_this_one_eV": [0.0, 0.12], "correction_for_the_hole's_images_already_included_eV": 0.0}}], "agreement_of_the_functionals": {"shifts_whose_sign_they_agree_on": 9, "shifts_whose_sign_they_disagree_on": 0, "other_shifts_within_0.1_eV_of_zero_in_one_or_more": 2, "their_mean_span": "0.16 eV, or 15% of the shifts' mean size"}, "clean_face's_top_atoms'_binding_energies_in_r²SCAN_eV": ["Mo bonded to 10 Mo, 0.0 Å deep: 227.71", "Mo bonded to 14 Mo, 2.1 Å deep: 228.03"], "structure": {"about": "In Å, with z along the outward normal. The atoms with lines are numbered, and the rest of the species and the slab's nearest atoms follow.", "cell_ang": [[10.891, 0.0, 0.0], [-3.63, 10.268, 0.0], [0.0, 0.0, 21.0]], "atoms": ["O1 0.00 0.00 0.00", "C2 2.30 -1.76 -0.12", "O3 0.99 -2.35 0.09", "C4 1.26 0.54 0.01", "C5 2.38 -0.33 0.18", "C6 3.36 -2.62 0.50", "C7 1.35 1.93 0.57", "Mo8 2.51 -0.12 -2.02", "Mo9 1.57 2.43 -2.08", "Mo10 3.37 -2.69 -2.05", "Mo11 0.62 -2.72 -2.07", "H 2.36 2.19 0.87", "H 0.67 2.00 1.43", "H 0.94 2.76 -0.08", "H 3.24 0.03 0.72", "H 3.95 -3.32 -0.20", "H 4.13 -2.03 0.99", "H 2.91 -3.33 1.19", "H 0.38 -1.58 0.28", "Mo -0.31 -0.09 -2.01", "Mo 0.67 1.14 -4.25", "Mo 1.54 -1.43 -4.25", "Mo 2.46 3.71 -4.26", "Mo -0.27 -4.00 -4.27", "Mo 4.26 -1.41 -4.26", "Mo 5.21 -0.12 -2.15", "Mo -2.09 -2.72 -2.14", "Mo 2.45 -3.98 -4.26", "Mo 1.54 -5.28 -2.15", "Mo 3.37 1.16 -4.27", "Mo 0.64 5.00 -2.17", "Mo 4.30 2.44 -2.14", "Mo 6.11 -2.70 -2.16", "Mo -1.21 2.46 -2.16", "Mo -1.16 -1.43 -4.26", "Mo -0.25 3.71 -4.26", "Mo -1.18 -5.28 -2.13", "Mo 5.18 -3.98 -4.27", "Mo 3.37 5.00 -2.13"]}, "run_times": ["the ground state of a slab in VASP, in PBEsol and then RPBE and then r²SCAN (79 atoms): 3,344 s on 16 vCPUs (AMD EPYC).", "a core hole of a slab in VASP, in PBEsol and then RPBE and then r²SCAN, 11 runs (79 atoms): 1,983 to 3,898 s each on 16 vCPUs (AMD EPYC, Intel Xeon)."]}